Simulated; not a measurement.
{"material": "amorphous SiO₂/largely crystalline HfO₂ with an oxide layer of 50% Ca and 50% U", "family": "dipole layers between amorphous silica and largely crystalline hafnia", "design": {"dopant": "U", "codopant": "Ca", "share": 50}, "added_cations_1e14_per_cm2": {"Ca": 3.63, "U": 3.63}, "method": "Learned potentials made this structure. NEP89 quenched the two films, and PET-MAD relaxed them, and then, with every mass set to 25 u, melted the middle of the stack at 5000 K, held it at 3200 K for 4.5 ps, cooled it to 1400 K in 9 ps and then to 100 K, and relaxed it. r²SCAN at 500 eV (PAW, Γ point, dipole correction) then relaxed it for up to 12 steps, towards 0.12 eV/Å. Atoms tagged 0 stayed where the potentials put them, and those tagged 2 moved as one body. The undoped stacks' and crystalline oxides' values were calculated beforehand in the DFT code, with the same PAW files. A threshold shift is the vacuum step of a blank, which is the same stack with a layer of HfO₂, less this stack's.", "check_against_measurements": "This method missed its check: for six elements, differences between mean shifts were 0.32 V off, where 0.25 was allowed and predicting no change gives 0.44. That supports a large change's direction, and not its size. The other quantities are unchecked. No measured shift was compared for Ca. No measured shift was compared for U.", "limits": "There is no silicon channel, gate metal or fixed charge, and the layer was put at the interface by hand. The potentials have no explicit long-range electrostatics. PET-MAD's energies favour large dipoles more than r²SCAN's do, so it probably exaggerates differences between layers. The slab's free faces can set its gap. The melt's height is fixed by an assumed volume for each oxide, which the added thickness mostly repeats.", "note": "This is one small glass. Its step scatters from glass to glass by 0.6 to 1.2 V, depending on the layer, so only the mean of many is a prediction. A state's shares are as the DFT code divides it among the atoms, and another division would give other shares.", "zero_of_the_shifts": "The blank only adds HfO₂ to HfO₂, which should shift nothing, yet its vacuum step lies 0.26 ± 0.05 V from that of the stack with no layer, for an unknown cause. So the zero of these shifts is unsure by about that much, and those from the blank were mostly more negative than the measured ones.", "threshold_shift_of_all_cells_V": {"mean": -0.321, "standard_error": 0.074, "cells": 124, "mean_from_the_stack_with_no_layer": -0.041}, "r2SCAN": {"vacuum_step_hafnia_less_silica_eV": -1.814, "slab_gap_eV": 1.193, "highest_filled_state_shares": {"O": 0.94, "Si": 0.04, "Hf": 0.0, "Ca": 0.03, "U": 0.0}, "lowest_empty_state_shares": {"O": 0.09, "Si": 0.0, "Hf": 0.0, "Ca": 0.0, "U": 0.9}, "threshold_shift_V": 0.352, "largest_force_left_eV_per_angstrom": 0.33, "dopants": {"Ca": {"effective_coordination_number": 4.84, "oxygen_bond_angstrom": 2.327, "share_of_its_oxygens_on_Si": 0.32, "share_of_its_oxygens_on_Hf": 0.47}, "U": {"effective_coordination_number": 4.38, "oxygen_bond_angstrom": 2.01, "share_of_its_oxygens_on_Si": 0.19, "share_of_its_oxygens_on_Hf": 0.57}}, "Si_O_Si_bridges": 43, "oxygens_on_one_Si": 10, "O_O_bonds": 0}, "structure_from_the_learned_potentials": {"cell_angstrom": [10.5, 10.5, 30.0], "elements": "O Si O O O O O O O O O O O Si Si Si O O Si Si O O O O Si Si O Si Si O Si O Si O O O O Si O Si Si O O O Si O O O O O Si O O O O O O O Si O Si O Si O O Si Si Si Si O O O Hf O O Hf Hf O O O O O O O O O O O O Hf O O O Hf O Hf O O O O O O Hf O Hf O O Hf Hf Hf O O Hf O O O Hf Hf O O O O Hf O Hf Hf O Hf O Hf O Hf O O Hf Hf O O O Hf O O O Hf Ca O U O Ca O U O O O U O O O Ca O Ca O O O O O U O", "tags": "011001110001000011001101111100011001001110000010100101100001111000110011111211222221112122211112112122211122112122221122112121221122211222111212111111111111111111111111", "positions_angstrom": [[9.02, 7.674, 6.364], [7.522, 7.797, 12.416], [3.821, 8.029, 10.563], [6.569, 7.898, 8.974], [5.704, 0.952, 8.016], [2.434, 10.443, 12.657], [5.994, 8.367, 12.058], [4.697, 0.254, 11.239], [7.184, 9.766, 6.427], [5.627, 4.313, 5.798], [6.888, 3.154, 7.683], [2.56, 1.418, 10.406], [9.786, 10.264, 6.324], [10.114, 6.482, 6.702], [3.222, 9.884, 6.645], [6.782, 3.162, 6.055], [5.056, 6.654, 19.96], [7.429, 6.004, 20.437], [4.653, 4.762, 7.064], [9.652, 3.538, 6.339], [5.601, 6.117, 10.622], [10.189, 6.01, 12.553], [3.261, 10.345, 8.197], [5.902, 2.318, 10.089], [4.896, 7.309, 11.472], [2.289, 7.917, 10.022], [1.76, 9.442, 9.97], [0.897, 7.109, 12.647], [9.175, 4.836, 8.961], [6.327, 1.685, 5.564], [5.993, 0.391, 6.492], [7.114, 10.341, 10.263], [5.706, 5.75, 13.537], [0.166, 2.249, 6.197], [3.303, 5.57, 6.64], [1.575, 4.299, 11.758], [5.41, 5.811, 8.03], [2.508, 6.942, 7.057], [10.079, 6.217, 16.103], [6.157, 0.941, 11.01], [7.677, 8.914, 9.677], [2.224, 7.022, 8.649], [3.272, 8.268, 6.564], [9.987, 6.098, 8.294], [8.67, 9.215, 6.855], [1.891, 0.118, 6.023], [8.271, 8.06, 10.964], [4.352, 3.371, 7.901], [6.721, 1.358, 12.497], [10.084, 5.055, 5.892], [0.534, 0.724, 6.727], [9.77, 4.447, 10.38], [1.067, 7.062, 6.345], [3.604, 8.51, 15.762], [7.104, 6.278, 12.929], [8.748, 9.251, 8.476], [8.274, 3.358, 5.483], [9.363, 3.619, 7.922], [5.638, 2.512, 8.489], [3.829, 2.167, 12.765], [10.245, 2.297, 13.85], [4.411, 6.42, 12.758], [0.02, 4.533, 11.811], [4.597, 10.316, 5.924], [0.81, 0.624, 8.356], [6.348, 6.304, 9.23], [3.351, 0.972, 11.797], [1.06, 10.074, 13.436], [2.168, 0.381, 9.246], [7.698, 5.417, 9.225], [8.925, 2.121, 14.765], [1.514, 7.103, 11.154], [0.346, 7.733, 18.994], [10.141, 5.928, 19.361], [7.013, 8.956, 20.945], [1.933, 0.798, 24.084], [1.937, 10.42, 20.478], [0.19, 3.697, 20.862], [3.682, 7.197, 24.516], [3.682, 10.004, 24.457], [7.181, 10.006, 24.464], [7.184, 1.947, 24.515], [3.683, 4.755, 24.462], [7.28, 0.832, 20.186], [7.152, 3.504, 20.818], [2.493, 4.914, 15.852], [8.923, 4.801, 22.508], [4.032, 2.895, 15.358], [8.931, 7.522, 22.701], [8.932, 0.8, 24.087], [5.431, 10.049, 22.503], [2.906, 0.891, 16.882], [1.95, 7.21, 17.579], [5.301, 10.418, 20.323], [0.306, 8.747, 20.821], [1.933, 6.049, 24.089], [5.154, 5.94, 15.056], [2.044, 3.708, 18.338], [8.922, 10.05, 22.503], [5.773, 4.145, 18.537], [7.18, 4.757, 24.47], [5.432, 4.801, 22.507], [5.434, 0.8, 24.088], [4.428, 6.468, 17.453], [5.551, 4.795, 20.441], [3.634, 8.898, 20.802], [3.682, 1.945, 24.514], [0.183, 3.386, 22.989], [1.143, 10.35, 16.947], [1.89, 4.552, 20.111], [1.93, 4.797, 22.506], [1.901, 6.668, 13.855], [3.684, 8.635, 22.986], [1.933, 2.27, 22.697], [5.433, 7.522, 22.703], [1.93, 10.046, 22.501], [3.543, 7.649, 19.026], [8.939, 4.624, 20.278], [0.18, 10.004, 24.454], [0.183, 7.197, 24.514], [0.468, 1.665, 16.988], [0.102, 0.7, 20.056], [0.183, 8.634, 22.985], [3.605, 0.963, 20.491], [7.183, 3.39, 22.991], [8.941, 10.165, 20.395], [7.184, 7.198, 24.517], [3.683, 3.386, 22.988], [10.31, 8.729, 17.183], [6.112, 5.324, 16.788], [0.184, 1.946, 24.513], [8.931, 6.051, 24.092], [5.435, 2.272, 22.703], [2.153, 6.536, 19.961], [6.901, 7.637, 19.429], [5.434, 6.05, 24.092], [8.933, 2.274, 22.7], [0.181, 4.755, 24.46], [5.308, 8.996, 18.773], [2.138, 2.734, 16.596], [3.709, 3.945, 20.791], [1.932, 7.52, 22.699], [2.01, 9.382, 18.727], [7.182, 8.639, 22.989], [9.089, 3.894, 16.12], [0.458, 8.659, 12.925], [7.025, 2.303, 18.385], [1.226, 9.954, 15.027], [4.838, 10.208, 16.814], [5.38, 1.183, 18.497], [2.97, 6.749, 15.798], [8.6, 3.679, 18.467], [5.872, 0.632, 15.022], [10.461, 0.778, 13.188], [5.576, 2.356, 14.241], [6.68, 3.347, 16.248], [8.803, 8.53, 19.189], [1.046, 2.881, 14.686], [8.068, 0.104, 14.196], [7.283, 6.697, 17.69], [2.741, 4.161, 13.475], [7.699, 5.696, 15.512], [8.086, 1.03, 17.567], [8.282, 8.458, 13.646], [7.609, 8.925, 16.1], [5.658, 4.144, 13.295], [8.749, 7.49, 16.027], [9.811, 3.372, 12.721]]}, "structure_after_r2SCAN": {"cell_angstrom": [10.5, 10.5, 30.0], "elements": "O Si O O O O O O O O O O O Si Si Si O O Si Si O O O O Si Si O Si Si O Si O Si O O O O Si O Si Si O O O Si O O O O O Si O O O O O O O Si O Si O Si O O Si Si Si Si O O O Hf O O Hf Hf O O O O O O O O O O O O Hf O O O Hf O Hf O O O O O O Hf O Hf O O Hf Hf Hf O O Hf O O O Hf Hf O O O O Hf O Hf Hf O Hf O Hf O Hf O O Hf Hf O O O Hf O O O Hf Ca O U O Ca O U O O O U O O O Ca O Ca O O O O O U O", "tags": "011001110001000011001101111100011001001110000010100101100001111000110011111211222221112122211112112122211122112122221122112121221122211222111212111111111111111111111111", "positions_angstrom": [[9.02, 7.674, 6.364], [7.465, 7.833, 12.456], [3.842, 8.092, 10.493], [6.569, 7.898, 8.974], [5.704, 0.952, 8.016], [2.484, 10.272, 12.588], [5.94, 8.403, 12.097], [4.723, 0.193, 11.152], [7.184, 9.766, 6.427], [5.627, 4.313, 5.798], [6.888, 3.154, 7.683], [2.57, 1.398, 10.42], [9.786, 10.264, 6.324], [10.114, 6.482, 6.702], [3.222, 9.884, 6.645], [6.782, 3.162, 6.055], [4.937, 6.384, 19.778], [7.306, 5.722, 20.294], [4.653, 4.762, 7.064], [9.652, 3.538, 6.339], [5.58, 6.146, 10.616], [10.074, 6.11, 12.421], [3.261, 10.345, 8.197], [5.881, 2.334, 10.083], [4.869, 7.356, 11.439], [2.304, 7.93, 9.996], [1.739, 9.44, 9.956], [0.763, 7.217, 12.505], [9.175, 4.836, 8.961], [6.327, 1.685, 5.564], [5.993, 0.391, 6.492], [7.136, 10.367, 10.232], [5.606, 5.729, 13.434], [0.166, 2.249, 6.197], [3.303, 5.57, 6.64], [1.476, 4.32, 11.785], [5.41, 5.811, 8.03], [2.508, 6.942, 7.057], [9.918, 5.955, 16.124], [6.151, 0.941, 10.946], [7.676, 8.921, 9.677], [2.224, 7.022, 8.649], [3.272, 8.268, 6.564], [9.987, 6.098, 8.294], [8.67, 9.215, 6.855], [1.891, 0.118, 6.023], [8.223, 8.1, 11.012], [4.352, 3.371, 7.901], [6.646, 1.444, 12.438], [10.084, 5.055, 5.892], [0.534, 0.724, 6.727], [9.724, 4.389, 10.385], [1.067, 7.062, 6.345], [3.114, 8.535, 15.925], [7.012, 6.29, 12.877], [8.748, 9.251, 8.476], [8.274, 3.358, 5.483], [9.363, 3.619, 7.922], [5.638, 2.512, 8.489], [3.837, 2.011, 12.759], [10.296, 2.253, 13.694], [4.31, 6.447, 12.69], [-0.07, 4.589, 11.821], [4.597, 10.316, 5.924], [0.81, 0.624, 8.356], [6.348, 6.304, 9.23], [3.373, 0.84, 11.75], [0.949, 10.104, 13.118], [2.168, 0.381, 9.246], [7.698, 5.417, 9.225], [9.066, 1.921, 14.677], [1.588, 7.069, 11.136], [0.234, 7.441, 18.787], [10.063, 5.622, 19.212], [6.938, 8.685, 20.747], [1.812, 0.517, 23.885], [1.802, 10.142, 20.288], [0.063, 3.414, 20.671], [3.561, 6.916, 24.317], [3.561, 9.723, 24.257], [7.06, 9.725, 24.265], [7.063, 1.666, 24.316], [3.561, 4.473, 24.262], [7.243, 0.536, 19.902], [7.011, 3.199, 20.574], [2.436, 4.799, 15.556], [8.801, 4.52, 22.309], [4.086, 2.798, 15.277], [8.81, 7.241, 22.501], [8.81, 0.519, 23.887], [5.31, 9.768, 22.304], [3.008, 0.649, 16.574], [1.761, 6.834, 17.421], [5.17, 10.137, 20.147], [0.165, 8.462, 20.615], [1.812, 5.768, 23.89], [5.038, 5.941, 14.95], [1.973, 3.51, 18.139], [8.8, 9.769, 22.303], [5.62, 3.89, 18.318], [7.059, 4.476, 24.271], [5.31, 4.52, 22.308], [5.312, 0.518, 23.889], [4.29, 6.301, 17.277], [5.406, 4.521, 20.237], [3.545, 8.639, 20.624], [3.561, 1.664, 24.315], [0.062, 3.104, 22.789], [1.32, 9.976, 16.624], [1.745, 4.314, 19.924], [1.809, 4.515, 22.307], [1.648, 6.927, 13.852], [3.563, 8.354, 22.786], [1.812, 1.989, 22.498], [5.311, 7.241, 22.504], [1.809, 9.764, 22.302], [3.417, 7.397, 18.866], [8.825, 4.346, 20.105], [0.059, 9.723, 24.255], [0.062, 6.916, 24.315], [0.59, 1.254, 16.915], [-0.023, 0.441, 19.966], [0.062, 8.353, 22.785], [3.474, 0.677, 20.267], [7.061, 3.109, 22.792], [8.864, 9.829, 20.205], [7.063, 6.917, 24.318], [3.562, 3.105, 22.789], [10.241, 8.509, 16.92], [5.946, 5.089, 16.608], [0.063, 1.664, 24.314], [8.81, 5.77, 23.892], [5.314, 1.991, 22.503], [2.042, 6.299, 19.811], [6.774, 7.341, 19.271], [5.312, 5.769, 23.893], [8.811, 1.993, 22.501], [0.06, 4.474, 24.26], [5.214, 8.736, 18.613], [2.121, 2.448, 16.441], [3.572, 3.689, 20.592], [1.811, 7.238, 22.5], [1.905, 9.058, 18.559], [7.061, 8.358, 22.789], [8.98, 3.759, 15.926], [0.268, 8.767, 12.521], [6.922, 2.037, 18.241], [0.848, 9.948, 14.714], [4.921, 9.914, 16.61], [5.283, 0.958, 18.35], [2.803, 6.64, 15.649], [8.522, 3.318, 18.302], [5.876, 0.516, 14.875], [10.636, 0.968, 12.73], [5.602, 2.264, 14.12], [6.655, 3.174, 16.023], [8.702, 8.2, 18.931], [1.116, 2.711, 14.581], [8.208, -0.069, 14.947], [7.197, 6.282, 17.599], [2.811, 3.99, 13.319], [7.548, 5.542, 15.333], [7.768, 0.793, 17.091], [8.206, 8.41, 13.758], [7.298, 8.578, 16.218], [5.522, 4.123, 13.195], [8.59, 7.237, 15.987], [9.731, 3.539, 12.872]]}, "run_times": ["melt and quench of 2 cells with the learned potential PET-MAD, 64 runs (168 atoms): 3,967 to 7,503 s each on 4 vCPUs (AMD EPYC).", "r²SCAN relaxation, 128 runs (168 atoms): 435 to 2,648 s each on 16 vCPUs (AMD EPYC, Intel Xeon).", "HSE06 single point, 4 runs (168 atoms): 721 to 2,052 s each on 16 vCPUs (AMD EPYC, Intel Xeon)."]}